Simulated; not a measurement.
{"property": "adsorption energy", "adsorbate": "Ru(dmbd)(CO)3", "adsorbate_name": "tricarbonyl(2,3-dimethylbutadiene)ruthenium", "adsorbate_formula": "C9H10O3Ru", "surface": "bare W(110)", "series": ["Adsorption of compounds of Ru on bare W(110), changing the ligands", "Adsorption of Ru(dmbd)(CO)3 on the close-packed faces of bare metals, changing the metal", "Adsorption of Ru(dmbd)(CO)3 on the metals, nitrides and oxides that meet in selective deposition, changing the surface"], "definition": "The energy of the slab with one adsorbate, less those of the relaxed clean slab and the free adsorbate, so that a negative one means binding. It has no zero-point, thermal or spin–orbit term.", "method": "Plane-wave PAW DFT in our DFT code, with a dipole correction and Gaussian smearing of 0.2 eV, extrapolated to none. r²SCAN+rVV10 relaxed the slabs at a cutoff of 570 eV with a Γ-centred 3×3 mesh. rev-vdW-DF2 and vdW-DF2 each relaxed the lowest structure and its references again, with no search of its own (so a looser form may be lower in it) and with the slab scaled to its own lattice, at 510 eV (570 for vdW-DF2). VASP 6.6.1 repeated the main single points at 600 eV, from two starts of the spins and with a free moment. In at least one of VASP's single points the second start didn't finish, so the first was taken. The free adsorbate is in a box, at Γ with 0.01 eV of smearing, relaxed from a conformer that the learned potential OrbMol chose. Our DFT code's cutoffs are the middle of a smooth edge, and its single points have its search for lower electronic states. The slab's runs have no spin, and that with the adsorbate was tested for a magnetic state.", "slab": "The slab was cut from the bulk crystal, with 4 atomic layers. The lowest 2 are held at the bulk's places. Its cell has 64 W, and one adsorbate on one side, which is 0.88 per nm².", "search": "The learned potential PET-MAD with D3 and another learned potential proposed poses from 240 starts and 48 further moves. DFT took a few steps in 16 trials, and went on to relax 5. The search was for the whole molecule, and didn't look for its reactions, whose products may lie much lower. A further search with PET-MAD, from 80 more starts, let the molecule's ligands slip on its metal, and DFT's trials include its best whole poses. Starts were put in contact, so a barrier may lie between the gas and a structure here.", "known_errors": "Against 16 measured energies of NH₃ and small organic molecules on Cu, Ag, Au and Pt, r²SCAN+rVV10 failed our check. It missed them by 0.22 eV on average (31% of their mean), always binding too strongly, and changes between like cases by 0.22 eV (42%). The other methods' errors in the energies were 11% in rev-vdW-DF2, 34% in vdW-DF2 and 55% in RPBE (4 cases). None of those adsorbates had Ru. Against the RPA on its own structures, on Cu, Ru, Mo and TiN, r²SCAN+rVV10 bound molecules more strongly by 0.42 eV on average (44%, in 38 cases), and atoms and radicals by 0.45 eV (12%, in 17). rev-vdW-DF2 did so by 21% and 13%. In 70 random cases, two searches that were at least as thorough as this one differed by over 0.05 eV in five (by up to 1.2 eV, or about 50%), and in a sixth only one of them found a minimum with the molecule whole. So a lower structure is missed in a few per cent or more. In 25 cases, 1.3 to 2 times the area moved the energy by 0.02 eV on average (1%), and 0.19 at most. On ten metallic faces two more held layers moved CO's and O's energies by 0.06 eV on average (2%), and by 0.13 at most.", "adsorption_energy_eV": {"r²SCAN+rVV10": -5.74, "rev-vdW-DF2": -5.09, "vdW-DF2": -2.4, "r²SCAN+rVV10 in VASP": -5.78}, "agreement": "The 3 functionals agree on the sign. They span 3.34 eV, or 58% of r²SCAN+rVV10's value.", "lower_product_from_another_start": {"about": "So in r²SCAN+rVV10 the whole adsorbate is at best metastable. The barrier to this wasn't calculated and may be high, and other products may lie lower.", "binding": "It is split into C8H10O2Ru (bonded to the surface's W) and CO (bonded to the surface's W). Within the adsorbate 1 Ru–C bond opened.", "energy_from_the_same_zero_eV": {"r²SCAN+rVV10": -6.02, "rev-vdW-DF2": -5.36, "vdW-DF2": -3.11}}, "log10_of_the_desorption_rate_per_s": {"about": "Only an estimate, which takes the binding energy for the barrier. Its prefactor of 1e16 per second is assumed, and could be off by two or three powers of ten. Each 0.1 eV of error in the energy is about another, and r²SCAN+rVV10 mostly binds too strongly, so the true rate is probably higher, and may lie outside the range. A reaction may come first.", "150 °C": {"r²SCAN+rVV10": -52, "range_over_the_functionals": [-52, -13]}, "300 °C": {"r²SCAN+rVV10": -34, "range_over_the_functionals": [-34, -5]}}, "in_r²SCAN+rVV10": {"geometry": {"about": "A bond here is a distance within 0.4 Å of the sum of two covalent radii, or 0.3 Å with H.", "binding": "Its Ru is bonded to 1 W of the surface; 3 of its C are each bonded to 3 W of the surface; 2 of its O are each bonded to 2 W of the surface; 1 of its O is bonded to 1 W of the surface.", "bonds_to_the_surface": {"adsorbate Ru (which had bonds to 7 C) to surface W": {"ang": [2.73], "bond_index_ICOBI": [0.22]}, "adsorbate C (which had bonds to 1 O and 1 Ru) to surface W": {"ang": [2.16, 2.16, 2.19, 2.21, 2.21, 2.22, 2.27, 2.3, 2.55], "bond_index_ICOBI": [0.54, 0.41, 0.5, 0.37, 0.54, 0.35, 0.45, 0.43, 0.25]}, "adsorbate O (which had bonds to 1 C) to surface W": {"ang": [2.13, 2.15, 2.15, 2.26, 2.3], "bond_index_ICOBI": [0.36, 0.34, 0.39, 0.32, 0.3]}}, "height_of_its_lowest_C_over_the_outermost_W_ang": 1.36, "its_most_changed_bonds_free_and_adsorbed_ang": {"C–O": [[1.144, 1.364], [1.147, 1.367], [1.146, 1.275]], "Ru–C": [[1.911, 2.02], [1.91, 2.009], [1.914, 1.991], [2.203, 2.226]], "C–C": [[1.438, 1.423], [1.438, 1.423], [1.425, 1.436], [1.499, 1.497]]}, "largest_move_in_the_slab_but_for_H_ang": {"W": 0.2}, "shortest_distance_to_its_periodic_images_ang": 5.63}, "parts_of_the_energy_eV": {"straining_the_slab": 0.78, "straining_the_adsorbate": 5.51, "between_its_periodic_images_without_the_slab": 0.01, "joining_the_two_in_those_shapes": -12.04}, "rVV10's_term_within_the_whole_eV": -1.17, "bader_charges_e": {"net_on_the_adsorbate's_atoms": -3.25, "at_its_closest_bonds_before_and_after": {"adsorbate Ru (which had bonds to 7 C)": [0.87, 0.71], "adsorbate O (which had bonds to 1 C)": [-1.19, -1.14], "adsorbate C (which had bonds to 1 O and 1 Ru)": [0.99, -0.27], "surface W": [-0.06, 0.37]}}, "dipole_of_the_free_adsorbate_debye": 3.46, "work_function_clean_and_covered_eV": [4.99, 4.05], "d_band_centre_of_the_clean_site_from_the_fermi_level_eV": {"W": 0.0}, "other_relaxed_structures": [{"binding": "3 of its C are each bonded to 3 W of the surface; 2 of its O are each bonded to 1 W of the surface; 1 of its O is bonded to 2 W of the surface.", "closest_bonds": ["adsorbate C (which had bonds to 1 O and 1 Ru) to surface W, 2.11 Å", "adsorbate C (which had bonds to 1 O and 1 Ru) to surface W, 2.14 Å"], "energy_from_the_same_zero_eV": -5.74}], "structure": {"about": "In Å, from the slab's nearest atom, with z along the outward normal.", "cell_ang": [[10.951, 0.0, 0.0], [-3.65, 10.325, 0.0], [0.0, 0.0, 28.0]], "adsorbate": ["Ru 0.90 3.32 2.31", "C 2.20 2.34 3.82", "C 1.86 3.63 4.29", "C 2.90 4.67 4.60", "C 0.45 3.92 4.41", "C -0.04 5.26 4.84", "C -0.44 2.88 4.03", "H 3.23 2.17 3.53", "H 1.67 1.45 4.14", "H 3.86 4.38 4.18", "H 2.64 5.66 4.21", "H 3.00 4.76 5.68", "H 0.54 6.08 4.41", "H 0.03 5.34 5.93", "H -1.08 5.40 4.56", "H -1.49 3.14 3.92", "H -0.24 1.84 4.29", "C 2.54 4.02 1.38", "O 3.86 4.00 1.72", "C -0.53 4.59 1.66", "O -1.58 5.09 2.18", "C 0.73 1.55 1.42", "O 1.19 0.31 1.74"], "nearest_atoms_of_the_slab": ["W 0.00 0.00 0.00", "W -1.83 5.23 0.06", "W 3.72 5.26 -0.01", "W 1.93 2.58 -0.10", "W 0.99 5.23 0.19", "W 4.65 2.64 0.09", "W -0.87 2.56 0.15", "W 2.77 0.00 0.10", "W 6.45 5.21 -0.04", "W 0.96 -2.57 -0.04", "W 2.80 3.94 -2.20", "W 0.93 1.30 -2.20", "W 0.03 7.78 -0.02", "W -3.60 2.63 -0.02", "W 0.05 3.91 -2.11"]}}, "as_the_other_functionals_relaxed_it": {"rev-vdW-DF2": {"lattice_longer_by_percent": 0.3, "bond_from_its_Ru_to_W_ang": 2.74}, "vdW-DF2": {"lattice_longer_by_percent": 2.7, "binding": "1 of its C is bonded to 2 W of the surface; 2 of its C are each bonded to 3 W of the surface; 2 of its O are each bonded to 2 W of the surface; 1 of its O is bonded to 1 W of the surface.", "bond_from_its_C_to_W_ang": 2.18}}, "orbital_levels_from_the_vacuum_eV": {"about": "An empty level within 1.2 eV of the vacuum is left out.", "r²SCAN+rVV10": {"free_adsorbate": {"highest_filled": -5.77, "lowest_empty": -1.55}}}, "runs_below": "They are those on the slab with its adsorbate, and any that ran out of memory. The references' had like inputs, and are left out with their warnings. The first steps were stopped after six on purpose, which our DFT code can call a failure.", "run_times": ["relaxations with a learned potential, and not DFT (87 atoms): 19 s on one shared H100.", "search for poses with the learned potential PET-MAD-S 1.6.0 and D3, 2 runs (87 atoms): 1,011 to 1,357 s each on 16 vCPUs (AMD EPYC).", "r²SCAN+rVV10 first steps from several poses in our DFT code, 5 runs (87 atoms): 858 to 4,226 s each on 8 vCPUs (AMD EPYC, Intel Xeon).", "r²SCAN+rVV10 relaxation in our DFT code, 5 runs (87 atoms): 815 to 2,123 s each on 8 vCPUs (AMD EPYC).", "r²SCAN+rVV10 single point in our DFT code, 2 runs (87 atoms): 1,110 to 1,500 s each on 16 vCPUs (AMD EPYC, Intel Xeon).", "r²SCAN+rVV10 single point in our DFT code, 2 runs (87 atoms): 1,129 to 1,133 s each on 8 vCPUs (Intel Xeon).", "run in our DFT code that needed more memory, 3 runs: 178 to 329 s each on 8 vCPUs (AMD EPYC).", "rev-vdW-DF2 relaxation in our DFT code, 2 runs (87 atoms): 1,471 to 1,510 s each on 8 vCPUs (AMD EPYC).", "rev-vdW-DF2 single point in our DFT code, 2 runs (87 atoms): 171 to 182 s each on 8 vCPUs (AMD EPYC).", "vdW-DF2 relaxation in our DFT code, 2 runs (87 atoms): 529 to 1,336 s each on 16 vCPUs (AMD EPYC).", "vdW-DF2 single point in our DFT code, 2 runs (87 atoms): 101 to 117 s each on 16 vCPUs (AMD EPYC)."]}